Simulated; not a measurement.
{"formula": "YWN3", "space_group": "P2_1/m", "property": "point defect", "of": {"defect": "Mn on W's site"}, "method": {"name": "DD-RSH-CAM supercell at one k-point, with the atoms held where r²SCAN left them after a search in PBEsol, and corrected for its size", "program": "VASP 6.6.1, with our DFT code for the band gap and the permittivities, and pydefect 0.10.1 for the correction", "known_error": "Only four levels of V to Ni in semiconductors were checked, which were 0.5 eV from measured ones on average and up to 1.2."}, "notes": ["Charges from +1 to −3 were calculated, in a supercell of 80 atoms whose images lie 10.9 Å apart. There, at one mean-value k-point, away from Γ, VASP relaxed 28 defect structures with PBEsol, and then, with r²SCAN, the best at each charge that the defect held. A relaxation stops, often at its first step in the second functional, once it is predicted to gain under 4 meV more in the first or 8 meV in the second, and that gain is counted. One that runs out of steps may have up to 50 meV left. The size correction (after Kumagai and Oba) uses a static permittivity of 13 to 24 by axis.", "Only the nearest neighbours are listed, so longer bonds may be left out.", "The remaining notes are on the crystal's structure and ground state.", "The gap in r²SCAN is typically 20 to 30% too narrow, by our tests."], "caution": "Some of these results are doubtful; see the notes after them.", "structure": {"cell": {"a": 5.714, "b": 3.633, "c": 7.924, "beta": 108.28}, "sites": [["Y", "2e", 0.2015, 0.25, 0.3998], ["W", "2e", 0.3847, 0.25, 0.8197], ["N", "2e", 0.0728, 0.25, 0.6539], ["N", "2e", 0.5612, 0.25, 0.6637], ["N", "2e", 0.6324, 0.25, 0.0904]], "relaxed_in": "r²SCAN", "starting_structure": "a calculated one from the Materials Project"}, "values": {"host_band_gap_eV": 2.76, "stable_charges": null, "transition_levels": [{"charges": "0/-1", "above_valence_band_eV": null, "below_conduction_band_eV": null}, {"charges": "-1/-2", "above_valence_band_eV": null, "below_conduction_band_eV": null}, {"charges": "-2/-3", "above_valence_band_eV": null, "below_conduction_band_eV": null}]}, "ground_state": {"method": "r²SCAN", "program": "our DFT code", "energy_above_hull_meV_per_atom": 36, "magnetic_order": "none"}, "notes_on_the_results": {"notes": ["VASP then ran DD-RSH-CAM on six of the defect's structures and on the perfect cell, with the atoms held. Those are the states that were stable in r²SCAN or might become so, with any other spin that lay lowest in PBEsol but that neither of the two could hold, and the hybrid hasn't tested any other charge. The valence-band top is the perfect cell's highest level, moved by r²SCAN's step from its k-point to the true top, and the gap of 2.8 eV is DD-RSH-CAM's by our DFT code. These values leave out spin–orbit coupling, which hardly changes the ground state's gap. DD-RSH-CAM's share of exact exchange falls from 100% at short range to 15% at long range, which is the inverse of the crystal's electronic permittivity, and is half way between at 0.4 Å. Where a band edge is made of d levels whose shell isn't full, DD-RSH-CAM's gap can be far too wide: by 1 to 3 eV in the monoxides from MnO to NiO (Liu et al., 2020, J. Phys.: Condens. Matter 32, 015502). In our tests it is 0.7 eV too wide in TiO₂, whose shell is empty, and in LiCoO₂, whose cobalt has no moment, it is 6.5 eV where HSE06 gives 4.2.", "As the Fermi level rises through the gap, the defect's charge seems to go from 0 to −1, then −2, then −3. (0/−1) isn't settled, and came out 0.48 eV above the valence-band top and 2.28 eV below the conduction-band bottom. (−1/−2) isn't settled, and came out 0.95 eV above the valence-band top and 1.81 eV below the conduction-band bottom. (−2/−3) isn't settled, and came out 1.80 eV above the valence-band top and 0.96 eV below the conduction-band bottom. No positive state was found to be stable in the gap.", "Counting from the valence-band top, the study from r²SCAN's energies, in HSE06's gap of 2.4 eV, has (+1/0) at 0.48 eV; (0/−1) at 1.11 eV; (−1/−2) at 1.63 eV. That puts (+1/0) 1.91 eV, (0/−1) 1.28 eV and (−1/−2) 0.76 eV below HSE06's conduction-band bottom.", "At a charge of 0, with one unpaired electron and 58% of the atoms' spin on one Mn, it has 5 N at 1.65 to 1.99 Å, where W had 5 N at 1.82 to 2.17 Å. At a charge of −1, with two unpaired electrons and 69% of the atoms' spin on one Mn, it has 5 N at 1.75 to 1.96 Å, where W had 5 N at 1.82 to 2.17 Å. At a charge of −2, with three unpaired electrons and 82% of the atoms' spin on one Mn, it has 5 N at 1.85 to 2.07 Å, where W had 5 N at 1.82 to 2.17 Å. At a charge of −3, with four unpaired electrons and 90% of the atoms' spin on one Mn, it has 5 N at 1.89 to 2.08 Å, where W had 5 N at 1.82 to 2.17 Å.", "At a charge of 0, DD-RSH-CAM leaves a force of 2.9 eV/Å, net of any in the perfect cell, on an atom, so that state might gain up to some tenths of an eV by relaxing.", "Where Mn has a partly filled d or f shell, its levels are less sure, since its structures and spins come from semilocal functionals, and a hybrid too can misplace such a shell. At a charge of 0 the host's own atoms have taken moments in the hybrid, which the runs without spin lack. That can make it far too stable, so these levels and energies can't be trusted.", "In r²SCAN another spin lay about as low at a charge of +1. The hybrid may not have been run with that spin, so such a charge may be more stable than it seems here.", "The remaining notes are on the crystal's structure and ground state.", "The crystal lies 36 meV per atom above another structure of this formula, one from our own calculations in space group Pnma."]}, "run_times": {"this_property": ["Our DFT code, r²SCAN DFPT permittivity and Born charges with their ground state (10 atoms, 96 k-points, further k-points of its own for the field's response): 18 s on 16 vCPUs (AMD EPYC).", "Our DFT code, RPA@r²SCAN dielectric matrix at one q-point with its ground state (10 atoms, 4 k-points, 651 empty bands, 150 eV screening cutoff): 12 s on 16 vCPUs (AMD EPYC).", "Our DFT code, DD-RSH-CAM single point (10 atoms, 60 k-points): 55 s on 16 vCPUs (AMD EPYC).", "Our DFT code, DD-RSH-CAM's screened stand-in single point with band energies (10 atoms, 60 k-points, bands at 1 k-point): 57 s on 16 vCPUs (AMD EPYC).", "Our DFT code, r²SCAN single point (10 atoms, 60 k-points): 7 s on 4 vCPUs (AMD EPYC).", "Our DFT code, HSE06 single point with band energies (10 atoms, 60 k-points, bands at 1 k-point): 62 s on 16 vCPUs (AMD EPYC).", "Our DFT code, r²SCAN single point with band energies (10 atoms, 120 k-points, bands at 4 k-points): 9 s on 4 vCPUs (AMD EPYC).", "Our DFT code, r²SCAN DFPT Γ-point phonons, permittivity and Born charges with their ground state (10 atoms, 96 k-points, further k-points of its own for the field's response): 36 s on 16 vCPUs (AMD EPYC).", "pydefect, finite-size charge corrections, 36 runs: 2 to 5 s each on 4 vCPUs, summing to 1.7 min.", "Its runs, timed or not, include those on the perfect crystal, and the semilocal search for the defect's structures."]}}